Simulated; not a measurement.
{"formula": "Fe3RhAs4", "space_group": "Pm", "property": "electric field gradients and quadrupole couplings", "method": {"name": "r²SCAN", "program": "dft", "known_error": "In our tests on 74 crystals, none a known magnet or with a U, 83 quadrupole couplings lay typically 10% from the measured ones, but small ones can be far off, and in four salts with nearly degenerate d orbitals Fe's Mössbauer splittings were mostly 1.6 to 3 times too large."}, "notes": ["The gradients are for atoms at rest. Vzz is the tensor's principal value of largest size. A coupling is the size of eQVzz/h, for the isotope's tabulated quadrupole moment Q (Stone, IAEA, INDC(NDS)-0833, 2021). A site's number counts its element's sites in the structure's order.", "The gradients are those of the magnetic state, whose order, uneven filling of the orbitals or slight distortion can give a site a gradient or an asymmetry that the structure's symmetry forbids. Where it makes a site's atoms differ, the largest is given. An NQR line leaves out the hyperfine field of that order, which would split it.", "The remaining notes are on the crystal's structure and ground state.", "r²SCAN puts the magnetic metals Cr, Fe and Co too low in energy beside many of their compounds, so one that has been made can seem unstable, most of all where that element is among its competing phases.", "r²SCAN can give a metal moments that are too large, or that the real one lacks, and can choose the wrong order."], "caution": "Some of these results are doubtful; see the notes after them.", "values": {"sites": {"Fe1": {"Vzz_1e21_V_per_m2": -3.81, "asymmetry": 0.31}, "Fe2": {"Vzz_1e21_V_per_m2": 2.08, "asymmetry": 0.97}, "Fe3": {"Vzz_1e21_V_per_m2": -5.01, "asymmetry": 0.28}, "Rh": {"Vzz_1e21_V_per_m2": 1.15, "asymmetry": 0.79}, "As1": {"Vzz_1e21_V_per_m2": -9.03, "asymmetry": 0.19, "Vzz_axis": "towards a neighbouring Fe", "isotope": "75As", "quadrupole_coupling_size_MHz": 67.9, "highest_NQR_line_MHz": 34.2}, "As2": {"Vzz_1e21_V_per_m2": -5.25, "asymmetry": 0.35, "Vzz_axis": "at 21° to its shortest bond (to Fe)", "isotope": "75As", "quadrupole_coupling_size_MHz": 39.5, "highest_NQR_line_MHz": 20.2}, "As3": {"Vzz_1e21_V_per_m2": 8.92, "asymmetry": 0.96, "Vzz_axis": "at 87° to its shortest bond (to Fe)", "isotope": "75As", "quadrupole_coupling_size_MHz": 67.1, "highest_NQR_line_MHz": 38.4}, "As4": {"Vzz_1e21_V_per_m2": 6.73, "asymmetry": 0.53, "Vzz_axis": "at 88° to its shortest bond (to Rh)", "isotope": "75As", "quadrupole_coupling_size_MHz": 50.6, "highest_NQR_line_MHz": 26.5}}}, "structure": {"cell": {"a": 5.555, "b": 3.455, "c": 6.123, "beta": 89.66}, "sites": [["Fe", "1a", 0, 0, 0], ["Fe", "1a", 0.499, 0, 0.9091], ["Fe", "1b", -0.0108, 0.5, 0.4052], ["Rh", "1b", 0.4928, 0.5, 0.4974], ["As", "1a", 0.1932, 0, 0.6287], ["As", "1a", 0.7079, 0, 0.2797], ["As", "1b", 0.2846, 0.5, 0.1239], ["As", "1b", 0.792, 0.5, 0.7866]], "relaxed_in": "r²SCAN", "starting_structure": "a calculated one, made by putting other elements into a structure from the Materials Project or the Crystallography Open Database and relaxing it with the learned potential PET-OMat"}, "ground_state": {"method": "r²SCAN", "program": "dft", "energy_above_hull_meV_per_atom": 87, "magnetic_order": "antiferromagnetic"}, "notes_on_the_results": {"notes": ["By Löwdin's projections, As1's p orbital along the axis of Vzz holds 1.31 electrons, and the two across it 1.16 each on average; As3's p orbital along the axis of Vzz holds 1.16 electrons, and the two across it 1.28 each on average; As4's p orbital along the axis of Vzz holds 1.18 electrons, and the two across it 1.25 each on average. These counts move charge from anions to cations, so they compare only between sites with like neighbours, and to about 0.03 electron. In our tests an imbalance of under 0.2 electron followed the gradient poorly.", "At Fe1, Fe2, Fe3 and Rh, a coarser mesh of k-points may change the gradient by up to a quarter, or by 0.04 × 10²¹ V/m² where it is small.", "Where the asymmetry is near 1, Vzz's sign and axis say little."]}, "run_times": {"this_property": ["r²SCAN single point with electric field gradients, 2 runs (16 atoms, spin-polarised): 99 s (360 k-points) and 3.1 min (784 k-points) on 16 vCPUs (AMD EPYC).", "r²SCAN single point (16 atoms, 360 k-points, spin-polarised): 2.1 min on 16 vCPUs (AMD EPYC).", "Together these used 1.8 vCPU-hours."]}}